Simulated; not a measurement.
{"formula": "Ag2ZnSiS4", "space_group": "Pmn2_1", "property": "point defect", "of": {"defect": "Li on Zn's site"}, "method": {"name": "r²SCAN supercell at one k-point, searched from several starting structures in PBEsol, corrected for its size, and set against HSE06's band edges", "program": "VASP 6.6.1, with our DFT code for the band edges and the permittivity, and pydefect 0.10.1 for the correction", "known_error": "Twenty-four acceptors' levels were 0.26 eV from measured ones on average, and mostly too deep; formation energies were 0.5 eV off for Schottky and Frenkel pairs, nearly all in halides, and a like calculation of neutral oxygen vacancies was 0.8 eV off."}, "notes": ["Charges from +1 to −1 were calculated, in a supercell of 48 atoms whose images lie 9.5 Å apart. There, at one mean-value k-point, away from Γ, VASP relaxed eight defect structures with PBEsol, and then, with r²SCAN, the best at each charge that the defect held. A relaxation stops, often at its first step in the second functional, once it is predicted to gain under 4 meV more in the first or 8 meV in the second, and that gain is counted. One that runs out of steps may have up to 50 meV left. The size correction (after Kumagai and Oba) uses a static permittivity of 7.9 to 8.8 by axis.", "The remaining notes are on the crystal's structure and ground state.", "r²SCAN puts Cu's and Ag's filled d levels too high, so such a compound's gap is typically 0.6 to 1.1 eV too narrow, and can close."], "caution": "Some of these results are doubtful; see the notes after them.", "structure": {"cell": {"a": 7.321, "b": 7.045, "c": 6.444}, "sites": [["Ag", "4b", 0.2395, 0.1662, 0], ["Zn", "2a", 0, 0.3614, 0.4809], ["Si", "2a", 0, 0.6637, 0.9849], ["S", "2a", 0, 0.3909, 0.8452], ["S", "2a", 0, 0.6522, 0.3152], ["S", "4b", 0.2387, 0.8196, 0.8904]], "relaxed_in": "r²SCAN", "starting_structure": "a calculated one from the Open Quantum Materials Database"}, "values": {"host_band_gap_eV": 2.54, "stable_charges": [0, -1], "further_charges_may_be_stable": true, "transition_levels": [{"charges": "0/-1", "above_valence_band_eV": null, "below_conduction_band_eV": null}], "formation_energy_with_fermi_level_at_valence_band_top_eV": {"+1": 1.35, "0": null, "-1": 0.93}, "formation_energy_with_fermi_level_in_mid_gap_eV": -0.34, "growth_for_these_energies": {"favours_the_defect": "most", "chemical_potentials_from_elements_at_0_K_eV": {"Li": -2.58, "Zn": -1.98}, "in_equilibrium_with": ["elemental S", "solid SiS₂ from the Materials Project", "solid Ag₁₀Si₃S₁₁ from the Materials Project", "solid Li₂ZnSiS₄ from OQMD"]}, "unpaired_electrons": {"0": 1, "-1": 0}}, "ground_state": {"method": "r²SCAN", "program": "our DFT code", "energy_above_hull_meV_per_atom": 14, "magnetic_order": "none"}, "notes_on_the_results": {"notes": ["Aligned by the mean electrostatic potential, HSE06's valence-band top lies 0.50 eV below r²SCAN's, and its conduction-band bottom 0.20 eV above r²SCAN's, whose gap is 1.84 eV with the supercell's settings. Unless it is said below, a deep level stays put while those edges move, so its depth changes by that edge's shift.", "It isn't clear whether one of its orbitals shifts with a band edge from r²SCAN to HSE06, which leaves its donor level and its acceptor level unsettled.", "At a charge of −1, it has 4 S at 2.39 to 2.46 Å, where Zn had 4 S at 2.31 to 2.37 Å. At a charge of 0, with one unpaired electron and 58% of the atoms' spin on five S and three Ag, it has 4 S at 2.41 to 2.46 Å, where Zn had 4 S at 2.31 to 2.37 Å.", "At a charge of 0 the defect can capture an electron from the conduction-band bottom, which frees 2.05 eV. Its luminescence isn't settled, since its level (0/−1) turns on whether one of its orbitals moves with a band edge, which is in doubt, so these numbers are only for information. The atoms then move, by 1.2 amu^½ Å in mass-weighted distance, and give 0.13 eV to phonons, so the emission peaks at 1.92 eV. Of that relaxation, 0.08 eV is the correction for the cell's size, mostly for the ions' polarisation beyond it. The motion and its forces are only those within the cell. They relax too little within the cell for the phonons' energy to be told from noise, but by a classical estimate the band is 0.19 eV wide at half its height at 300 K. As it came, that energy is 41 meV, for a Huang–Rhys factor of 3.2, which is only for information. The two states' parabolas cross 7.0 eV up, which is the classical barrier to capture without light. Any error in HSE06's gap passes into these energies.", "These further numbers aren't settled. At a charge of 0 the search for a trapped hole found one that is bound by 0.35 eV, but only 21% of it lies on its leading atom. The distortion that traps the hole costs 0.19 eV, so that its light would peak at 2.00 eV.", "These numbers aren't settled, and are only for information. With the Fermi level at the valence-band top, the formation energy came out at 0.44 eV at a charge of 0. Counted from the valence-band top, the runs put the level (0/−1) at 0.49 eV.", "With the Fermi level less than 1.61 eV below the conduction-band bottom its energy is below zero, so it would form until it had pushed the Fermi level back.", "At a charge of +1, where it isn't stable, the last carriers may be the band's own, which only so small a cell holds near the defect. Only the nearest neighbours are listed, so longer bonds may be left out. HSE06 often makes so wide a gap too narrow, by a few tenths of an eV or, in the widest, by over 2 eV, so levels may lie further from one edge or both than is given, and one just inside the true gap may be missed. The edges' error also passes into the formation energies of charged states, and of those with a shallow or localised carrier.", "The remaining notes are on the crystal's structure and ground state.", "The crystal lies 14 meV per atom above another structure of this formula, one from the Materials Project in space group Pc."]}, "run_times": {"this_property": ["Our DFT code, r²SCAN single point (16 atoms, 36 k-points): 12 s on 4 vCPUs (AMD EPYC).", "Our DFT code, HSE06 single point (16 atoms, 36 k-points): 84 s on 16 vCPUs (AMD EPYC).", "Our DFT code, r²SCAN single point with band energies (16 atoms, 54 k-points, bands at 4 k-points): 16 s on 4 vCPUs (AMD EPYC).", "Our DFT code, r²SCAN DFPT Γ-point phonons, permittivity and Born charges with their ground state (16 atoms, 48 k-points, 150-point k-mesh for the density and further k-points of its own for the field's response): 2.2 min on 16 vCPUs (AMD EPYC).", "pydefect, finite-size charge corrections, 18 runs: 2 to 4 s each on 4 vCPUs, summing to 46 s.", "Its runs, timed or not, include those on the perfect crystal, and any on an element, but not those behind its hull of competing phases."]}}